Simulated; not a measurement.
{"formula": "La6Au5Ga", "space_group": "Immm", "property": "relaxed structure and formation energy", "method": {"name": "r²SCAN", "program": "our DFT code", "known_error": "On alloys and other crystals with few anions or none in our tests, it missed measured formation enthalpies by 0.05 eV per atom and volumes by 1.5% on average."}, "notes": ["The values with spin–orbit coupling rest on a further run, with no atom moved. All the others leave it out. In our tests on six compounds, our DFT code and VASP differed by 0.01 eV per atom on average in the coupling's effect on the formation energy.", "The hull is built from a list of measured and predicted phases of these elements, in the same method. Most of those were relaxed by a learned potential and then loosely by DFT, which in a few left the potential's cell as it was.", "In our tests the cohesive energies of 22 transition metals missed by 0.4 eV per atom on average, and a compound carries its elements' errors in proportion.", "The states at the Fermi level are averaged over about 0.1 eV.", "A label such as La1 counts that element's sites, in the structure's order.", "The formation energy is relative to double hcp La, fcc Au and α-Ga.", "Our list of phases has no other structure of this formula, so none was compared."], "structure": {"cell": {"a": 5.317, "b": 7.561, "c": 16.051}, "sites": [["La", "4g", 0, 0.2453, 0], ["La", "8l", 0, 0.2502, 0.3318], ["Au", "2b", 0, 0.5, 0.5], ["Au", "4i", 0, 0, 0.1672], ["Au", "4j", 0.5, 0, 0.3433], ["Ga", "2c", 0.5, 0.5, 0]], "relaxed_in": "r²SCAN", "before_relaxation": {"source": "a calculated one from the Alexandria database", "space_group": "Immm", "cell": {"a": 5.322, "b": 7.614, "c": 16.069}, "sites": [["La", "4g", 0, 0.2444, 0], ["La", "8l", 0, 0.2506, 0.3318], ["Au", "2b", 0, 0.5, 0.5], ["Au", "4i", 0, 0, 0.1679], ["Au", "4j", 0.5, 0, 0.3444], ["Ga", "2c", 0.5, 0.5, 0]]}}, "values": {"formation_energy_eV_per_atom": -0.798, "energy_above_hull_meV_per_atom": 67, "cohesive_energy_eV_per_atom": 4.43, "band_gap_eV": 0.0, "states_at_fermi_level_per_eV_per_atom": 0.7, "unenhanced_sommerfeld_coefficient_mJ_per_K2_per_mol_of_atoms": 1.66, "density_g_per_cm3": 9.72, "volume_Å3_per_atom": 26.89, "magnetic_order": "none", "formation_energy_with_spin_orbit_eV_per_atom": -0.813, "band_gap_with_spin_orbit_eV": 0.0, "states_at_fermi_level_with_spin_orbit_per_eV_per_atom": 0.69, "dimensions_of_bonding": 3, "is_polar": false, "nearest_neighbours_Å": {"La–Au": 3.17, "La–Ga": 3.28}, "neighbours": {"La1": "6 Au (2 at 3.17, 2 at 3.24 and 2 at 3.26 Å), 2 Ga at 3.28 Å and 6 La (1 at 3.71, 4 at 3.79 and 1 at 3.85 Å)", "La2": "7 Au at 3.25 to 3.39 Å, 1 Ga at 3.30 Å and 6 La (2 at 3.74, 2 at 3.78 and 2 at 3.79 Å)", "Au1": "8 La (4 at 3.24 and 4 at 3.30 Å)", "Au2": "8 La (2 at 3.25 and 6 at 3.26 Å) [cube]", "Au3": "8 La (2 at 3.17, 4 at 3.27 and 2 at 3.39 Å)", "Ga": "8 La (4 at 3.28 and 4 at 3.30 Å)"}, "shortest_distances_of_other_pairs_Å": {"Au–Ga": 3.66, "Au–Au": 3.78}, "lowest_mixture_of_other_formulas": [{"formula": "LaAu", "space_group": "Cmcm", "share_of_atoms": 0.833, "formation_energy_eV_per_atom": -0.9, "structure_is_from": "the Materials Project"}, {"formula": "LaGa", "space_group": "Cmcm", "share_of_atoms": 0.167, "formation_energy_eV_per_atom": -0.69, "structure_is_from": "the Materials Project"}], "energy_above_that_mixture_meV_per_atom": 67}, "notes_on_the_results": {"notes": ["DFT reaches this structure both by itself and after a learned potential has taken the relaxation's first steps. No distortion of lower symmetry was looked for, except any that an order of spins or orbitals brings, so the crystal may be unstable against one.", "No lower state came from starting with parallel or opposed spins."]}, "run_times": {"relaxation_and_ground_state": ["The learned potential PET-MAD, first guess at the structure, which DFT may not use (12 atoms): 18 s on 4 vCPUs (AMD EPYC).", "Our DFT code, r²SCAN single point, 9 runs (12 atoms): from 30 s (24 k-points, spin-polarised) to 4.7 min (120 k-points, spin-polarised, light settings) on 4 vCPUs, summing to 19 min.", "Our DFT code, r²SCAN single point, 3 runs: from 23 s (12 atoms, 320 k-points) to 78 s (24 atoms, 60 k-points, spin-polarised, light settings) on 16 vCPUs, summing to 3.0 min.", "Our DFT code, r²SCAN relaxation (12 atoms, 135 k-points, 8 steps): 66 s on 16 vCPUs (Intel Xeon).", "Our DFT code, r²SCAN relaxation (12 atoms, 48 k-points, 4 steps): 35 s on 4 vCPUs (AMD EPYC).", "Our DFT code, r²SCAN single point with band energies (12 atoms, 144 k-points, bands at 136 k-points): 32 s on 16 vCPUs (AMD EPYC).", "Our DFT code, r²SCAN single point with density of states (12 atoms, 72 k-points, 576-point k-mesh for the density of states): 21 s on 16 vCPUs (Intel Xeon).", "Our DFT code, r²SCAN+SOC single point with density of states (12 atoms, 72 k-points, 576-point k-mesh for the density of states): 7.4 min on 16 vCPUs (AMD EPYC).", "Together these used 4.6 vCPU-hours."]}}